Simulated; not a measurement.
{"formula": "PbYCuSe2S", "space_group": "Cmcm", "property": "electric field gradients and quadrupole couplings", "method": {"name": "r²SCAN", "program": "dft", "known_error": "In our tests on 74 crystals, 83 quadrupole couplings of various elements lay typically 10% from the measured ones, and within 25% four times in five, though small ones can be far off."}, "notes": ["The gradients are for atoms at rest. Vzz is the tensor's principal value of largest size. A coupling is the size of eQVzz/h, for the isotope's tabulated quadrupole moment Q (Stone, IAEA, INDC(NDS)-0833, 2021).", "Spin–orbit coupling is left out, which can move the gradients at and beside Pb. In our tests it moved some heavy elements' by next to nothing, and Bi's in Bi₂Se₃ by over half.", "We haven't compared a gradient at Pb with measurement, so the known error doesn't cover it.", "The remaining notes are on the crystal's structure and ground state.", "r²SCAN puts Cu's and Ag's filled d levels too high, so such a compound's gap is typically 0.6 to 1.1 eV too narrow, and can close.", "With spin–orbit coupling a gap in r²SCAN is usually too narrow, so it needn't be nearer the real one than the gap without."], "caution": "Some of these results are doubtful; see the notes after them.", "values": {"sites": {"Pb": {"Vzz_1e21_V_per_m2": -8.53, "asymmetry": 0.02}, "Y": {"Vzz_1e21_V_per_m2": -2.03, "asymmetry": 0.35}, "Cu": {"Vzz_1e21_V_per_m2": 0.25, "asymmetry": 0.82, "Vzz_axis": "along c", "isotope": "63Cu", "quadrupole_coupling_size_MHz": 1.34, "highest_NQR_line_MHz": 0.741}, "Se": {"Vzz_1e21_V_per_m2": 5.36, "asymmetry": 0.82}, "S": {"Vzz_1e21_V_per_m2": -5.84, "asymmetry": 0.74, "isotope": "33S", "quadrupole_coupling_size_MHz": 9.81, "highest_NQR_line_MHz": 5.33}}}, "structure": {"cell": {"a": 4.019, "b": 13.428, "c": 10.286}, "sites": [["Pb", "4c", 0, 0.2564, 0.25], ["Y", "4a", 0, 0, 0], ["Cu", "4c", 0, 0.5255, 0.25], ["Se", "8f", 0, 0.3576, 0.5664], ["S", "4c", 0, 0.9294, 0.25]], "relaxed_in": "r²SCAN", "starting_structure": "a calculated one from the Open Quantum Materials Database"}, "ground_state": {"method": "r²SCAN", "program": "dft", "energy_above_hull_meV_per_atom": 12, "magnetic_order": "none"}, "notes_on_the_results": {"notes": ["By Löwdin's projections, Cu's d orbitals hold 9.79 electrons, and dxy + dx²−y² − (dxz + dyz)/2 − dz² is +0.02, with z along the axis of Vzz. These counts move charge from anions to cations, so they compare only between sites with like neighbours, and to about 0.03 electron. A positive imbalance makes Vzz more positive, but uneven p orbitals, which aren't counted, often outweigh it.", "Where the asymmetry is near 1, Vzz's sign and axis say little."]}, "run_times": {"this_property": ["r²SCAN single point with electric field gradients (12 atoms, 144 k-points): 38 s on 4 vCPUs (Intel Xeon).", "r²SCAN single point (12 atoms, 144 k-points): 61 s on 4 vCPUs (Intel Xeon).", "Together these used 6.6 vCPU-minutes."]}}